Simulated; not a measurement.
{"title": "A matched pair for the selective deposition of Al₂O₃: AlEt₃, with no inhibitor, on W(110) and on Si₃N₄", "precursor": "AlEt₃ [triethylaluminium]", "series": ["Selective deposition: each precursor, with no inhibitor, on two surfaces. The first is bare W(110), and the second is amorphous Si₃N₄ with 4.3 NH₂ and 4.3 NH per nm²"], "method": "Plane-wave PAW DFT, on periodic slabs. Learned potentials quenched any glass and proposed the poses and paths, and r²SCAN+rVV10 refined the lowest, so it gives the structures, bond lengths and charges. The other functionals' energies are single points on those structures, with hybrids only where the slab has a gap. A lower pose or path may exist, and only a few sorts of first reaction were searched.", "known_errors": "Such calculations failed our test of whether they predict a measured selectivity. A kinetic rule, which we fixed beforehand, turned their energies into a call of growth on one surface, on the other, or with no selectivity. It was right for 22 of 50 published cases (44%), where always saying “no selectivity” is right for 25. Of the 25 selective cases it got 6 and had 3 backwards, and it called 9 of the other 25 selective. Where all the functionals agreed it was right for 19 of 38. On 24 further cases it got 11, as does that same guess. This tests the slabs, the energies and that rule together, and says nothing of any one energy's accuracy. The simpler comparisons of rates that are given here weren't tested themselves, and neither they nor the methods' agreement should be read as a forecast of whether or where a film grows. Each surface is one small, ideal patch, which is taken to stay as it is. A rate is that of the most reactive site that was found, however scarce, so a face with few such sites can seem as reactive as one with many. Steps, grain boundaries, dirt, later reactions, the precursor's decomposition in the gas and the growth of nuclei are left out, so a ratio of first steps' rates isn't a film's selectivity. This method's transition states missed our check against measurements: r²SCAN+rVV10 put 18 of 19, mostly of small molecules on silicon and metals, lower against the gas than experiments do, and was off by 0.38 eV on average (76% of their mean size, or 3.7 decades in a rate at 250 °C), and rev-vdW-DF2 by 0.30 eV (59%). A second check judged r²SCAN+rVV10's mean errors by pass marks that we fixed beforehand. Its measurements are mostly of small molecules, and its desorptions mostly of weakly bound ones, near 200 K. The 55 free-energy barriers to desorption from metals were 22% off, mostly too high, which passes, but is no better than guessing one value for all (rev-vdW-DF2 was 30% off, mostly too low, and misses). Without Au and Ag r²SCAN+rVV10's error is 32%, which would miss. The 31 on bare oxides and graphite were 18% off, which passes (rev-vdW-DF2 was 29% off, and misses). The 20 prefactors of desorption were 1.5 decades off, mostly too high, which only just passes, but is no better than guessing one value for all. The 16 free-energy barriers to a first reaction on metals were 26% off, mostly too low, which misses (rev-vdW-DF2 was 26% off, mostly too low, and misses). The 14 free-energy barriers to a layer's decomposition on metals were 51% off, mostly too high, which misses, and is no better than guessing one value for all (rev-vdW-DF2 was 50% off, and misses). The worst was four times too high, in a perfect layer that left its fragments no free site, and 3 more layers gave no value. The 10 chances that a precursor reacts at a collision were 4.2 decades off, too high in 8, which misses, and is no better than guessing one value for all (rev-vdW-DF2 was 4.0 decades off, too high in 8, and misses). About half of those references are our estimates from the dose that saturates a face, whereas the calculation is for its best site. The 12 chances that H₂ or CH₄ reacts at a collision with a metal were 1.6 decades off, too high in 12, which passes (rev-vdW-DF2 was 1.0 decades off, too high in 10, and passes). The 43 full layers' densities were 27% off, which misses. On metals the outcome was right for 42 of 43 molecules that react on heating, and 18 of 27 that leave whole, which misses. Another 5 of its slowest cases hadn't ended. No rate was checked for a precursor of Mo, Ru or Hf, on a native oxide, or for any precursor on a layer. The Si₃N₄ slab isn't in its lowest form. The values here count from the slab as it was prepared, unless they say otherwise.", "definitions": "Energies are electronic ones, in eV, with no zero-point term. A binding energy, a top and a reaction energy count from the surface and the molecule apart, and are negative where they lie lower. A reaction's top is its highest saddle, or what stands in for one, and its products may lie higher still. Its barrier is that top above the whole molecule's bound state, as it's given. No barrier was searched between that state and the gas or a path's start, so the desorption barrier is taken as the binding's size. A reaction's values are those of the site where its path was followed, and its product may lie lower at another. A table of the fastest reaction's rates takes each method's own fastest at each temperature. A star marks what is bound to the surface, and ·H a molecule or ligand that has taken up a hydrogen.", "rates": {"about": "Rates are by transition-state theory, from each named method's energies on r²SCAN+rVV10's structures, with a value for each temperature. The spread is the range of the methods' logarithms. rev-vdW-DF2 and optB88-vdW are close kin, so their agreement shows little. Gases are ideal, with their translation, rigid rotation, symmetry number and spin. Calculated vibrations are r²SCAN+rVV10's harmonic ones, of the whole molecule and of the surface's light atoms that it engages. A small imaginary one counts as real, and any under 50 cm⁻¹ is raised to that. Estimated vibrations come from a rule of ours, which turns a gas's rigid motions into soft vibrations and is fitted to calculated ones, so their prefactors are only typical ones. On 919 calculated states, most of them outside that fit, it misses the free energy's thermal part by 12% on average (about 13-fold in a rate at 280 °C), and by far more with bulky ligands, so it's shifted to match a like calculated state where there is one. Every site is taken to cover 0.2 nm², to match the calculated one, to ignore its neighbours and to trap each molecule that strikes it while it's empty. Desorption follows from that by detailed balance. “At once” marks a constant over kT/h, about 10¹³ s⁻¹, where this theory fails and no spread is given. A reaction's rate is how fast an unreacted site is converted for good, if that were its only reaction. A product can fall back until its by-product leaves, or until a further step uses it up, which is assumed to take a second. Only the time that a site spends unreacted is counted, so a rate can exceed that step's. An H atom that splits off an arriving molecule on a metal is assumed not to return. The rate includes the wait for a molecule, so it can't exceed the collisions, and methods that all reach that limit may still differ on the barrier. Tunnelling, other conformers and a weakly bound molecule's free gliding are left out, so the spread isn't the whole error. These are single steps on an ideal face, and not rates of growth.", "celsius": [150, 250, 350], "pressures_Pa": {"precursor": 10}}, "surfaces": {"W(110)": {"is": "bare W(110)", "work_function_eV": {"r²SCAN+rVV10": 4.99}}, "Si₃N₄": {"is": "amorphous Si₃N₄ with 4.3 NH₂ and 4.3 NH per nm²", "note": "This is one patch of 1.2 nm² of one glass, whose sites differ from each other and from other patches'. Its top has tetrahedra that share an edge, which may be unusually reactive.", "slab's_band_edges_from_the_vacuum_eV": {"r²SCAN+rVV10": {"highest_filled": -4.53, "lowest_empty": -0.76}, "HSE06-D3(BJ)": {"highest_filled": -5.15, "lowest_empty": -0.75}}}}, "precursor_on_the_clean_surfaces": {"W(110)": {"cell": "1.13 nm², 64 atoms before the gas, 3×3 k-points and 510 eV", "whole_molecule": {"held_by": "3 bonds between its Al and the face's W and 2 bonds between its C and the face's W", "shortest_distances_Å": {"its Al to the face's W": 2.63, "its C to the face's W": 2.44}, "its_most_stretched_bond": "Al–C, by 10%", "bader_charge_of_the_bound_molecule_e": 0.04, "binding_energy_eV": {"r²SCAN+rVV10": -2.74, "rev-vdW-DF2": -2.25, "optB88-vdW": -2.13, "spread": "0.61 eV (22%)"}, "vibrations": "calculated", "desorption": {"log10_prefactor_per_second_at_250_C": 20.1, "log10_rate_constant_per_second": {"r²SCAN+rVV10": [-12.6, -6.3, -2.1], "rev-vdW-DF2": [-6.8, -1.6, 1.8], "optB88-vdW": [-5.3, -0.4, 2.8], "spread": [7.3, 5.9, 4.9]}}}, "fastest_reaction_by_r²SCAN+rVV10_at_250_C": {"equation": "AlEt₃ → C₆H₁₄Al* + H*, by C–H scission", "doubts": ["Some of these results are doubtful; see the notes after them."], "sort": "scission of one of its C–H bonds", "lengths_at_its_top_Å": {"C–H, parting": 1.61}, "bader_charge_of_the_gas's_atoms_at_its_end_e": -0.88, "barrier_eV": {"r²SCAN+rVV10": 0.36, "rev-vdW-DF2": 0.34, "optB88-vdW": 0.39, "spread": "0.05 eV (14%)"}, "top_eV": {"r²SCAN+rVV10": -2.38, "rev-vdW-DF2": -1.91, "optB88-vdW": -1.74, "spread": "0.64 eV (27%)"}, "reaction_energy_eV": {"r²SCAN+rVV10": -3.72, "rev-vdW-DF2": -3.15, "optB88-vdW": -2.92, "spread": "0.80 eV (22%)"}, "vibrations": "calculated and estimated", "log10_prefactor_per_second_at_250_C": 12.7, "notes_on_the_results": {"doubts": ["Another proposed path, which might be lower, came to nothing in DFT.", "Its reaction energy is that of a lower form of the product, to which no way was calculated."]}}, "log10_rate_of_the_fastest_reaction_per_site_per_second": {"r²SCAN+rVV10": [4.4, 4.3, 4.3], "rev-vdW-DF2": [4.4, 4.3, 4.3], "optB88-vdW": [4.4, 4.3, 4.3], "spread": [0.0, 0.0, 0.0]}, "other_reactions": [{"equation": "AlEt₃ → AlEt₂* + Et*", "doubts": ["Some of these results are doubtful; see the notes after them."], "r²SCAN+rVV10": {"top_eV": -2.72, "reaction_energy_eV": -3.36}, "notes_on_the_results": {"doubts": ["Another proposed path, which might be lower, came to nothing in DFT.", "Its saddle is very loose, or another motion's."]}}]}, "Si₃N₄": {"cell": "1.16 nm², 105 atoms before the gas, 1×1 k-points and 510 eV", "whole_molecule": {"held_by": "1 bond between its Al and the face's N", "shortest_distances_Å": {"its Al to the face's N": 2.02}, "bader_charge_of_the_bound_molecule_e": -0.02, "binding_energy_eV": {"r²SCAN+rVV10": -1.8, "rev-vdW-DF2": -1.62, "optB88-vdW": -1.88, "HSE06-D3(BJ)": -1.95, "ωB97M-V": -1.88, "spread": "0.33 eV (18%)"}, "vibrations": "calculated", "desorption": {"log10_prefactor_per_second_at_250_C": 19.6, "log10_rate_constant_per_second": {"r²SCAN+rVV10": [-0.7, 3.2, 5.8], "rev-vdW-DF2": [1.5, 5.0, 7.3], "optB88-vdW": [-1.5, 2.5, 5.2], "HSE06-D3(BJ)": [-2.4, 1.8, 4.6], "ωB97M-V": [-1.5, 2.5, 5.2], "spread": [3.9, 3.2, 2.7]}}}, "fastest_reaction_by_r²SCAN+rVV10_at_250_C": {"equation": "N–H* + AlEt₃ → N–AlEt₂* + C₂H₆", "sort": "exchange of its Et with the face's N–H", "lengths_at_its_top_Å": {"N–H, parting": 1.27, "Al–C, parting": 2.19, "H–C, forming": 1.46, "Al–N, forming": 1.86}, "barrier_eV": {"r²SCAN+rVV10": 0.95, "rev-vdW-DF2": 0.94, "optB88-vdW": 1.02, "HSE06-D3(BJ)": 1.05, "ωB97M-V": 1.18, "spread": "0.24 eV (25%)"}, "top_eV": {"r²SCAN+rVV10": -0.85, "rev-vdW-DF2": -0.68, "optB88-vdW": -0.85, "HSE06-D3(BJ)": -0.91, "ωB97M-V": -0.7, "spread": "0.23 eV (27%)"}, "reaction_energy_with_the_by_product_in_the_gas_eV": {"r²SCAN+rVV10": -1.66, "rev-vdW-DF2": -1.54, "optB88-vdW": -1.71, "HSE06-D3(BJ)": -1.78, "ωB97M-V": -1.72, "spread": "0.24 eV (14%)"}, "the_same_with_the_product_settled_to_a_lower_form_which_the_rates_do_not_use_eV": {"r²SCAN+rVV10": -2.4, "rev-vdW-DF2": -2.26, "optB88-vdW": -2.43, "HSE06-D3(BJ)": -2.49, "ωB97M-V": -2.41, "spread": "0.23 eV (10%)"}, "desorption_barrier_of_the_by_product_eV": {"r²SCAN+rVV10": 0.25, "rev-vdW-DF2": 0.2, "optB88-vdW": 0.29, "HSE06-D3(BJ)": 0.26, "ωB97M-V": 0.27, "spread": "0.09 eV (36%)"}, "vibrations": "calculated", "log10_prefactor_per_second_at_250_C": 12.3}, "log10_rate_of_the_fastest_reaction_per_site_per_second": {"r²SCAN+rVV10": [2.1, 3.8, 3.7], "rev-vdW-DF2": [2.2, 3.4, 2.4], "optB88-vdW": [1.3, 3.3, 3.7], "HSE06-D3(BJ)": [1.0, 3.1, 3.9], "ωB97M-V": [-0.6, 1.9, 2.5], "spread": [2.8, 1.9, 1.5]}}}, "comparison": {"about": "These are calculated steps on ideal slabs, and no forecast of whether or where a film grows, even where the methods agree. A rule that we built on such steps called 22 of 50 published cases of selective deposition rightly (44%), where always saying “no selectivity” gets 25. What follows comes from the same states as the rates above. The precursor's uptake is how often an empty site gains it for at least a second. Where the bound molecule stays that long, every collision is assumed to count, less any that a calculated saddle before that state turns back. Otherwise it's the collisions times the chance of its likeliest reaction that leaves its central atom there. It has a range where a product can fall back or carry that atom off, or where the whole molecule, if it ignored its neighbours, would fill most sites but leaves within a second, as the further step that uses that state up takes a second or no time. Where r²SCAN+rVV10 has a by-product leave within that second, its calculated exit is the further step, and gives no range.", "log10_of_the_precursor's_uptake_on_W(110)_over_that_on_Si₃N₄": {"r²SCAN+rVV10": [0.0, 0.1, 0.6], "rev-vdW-DF2": [0.1, 0.9, 1.8], "optB88-vdW": [0.0, 0.1, 0.6], "spread": [0.1, 0.8, 1.2]}, "at_250_C": "By r²SCAN+rVV10, on W(110) the precursor binds by 2.7 eV and stays, and is assumed to be taken up at every collision, which is an upper limit, as any barrier on its way in is left out. On Si₃N₄ the precursor is taken up by reacting (N–H* + AlEt₃ → N–AlEt₂* + C₂H₆), at about 10^4 s⁻¹. Its calculated uptake is within tenfold on the two by all 3 methods. It's over 1 s⁻¹ on both by all 3 methods."}, "run_times": {"about": "Measured hours of all the calculations that this pair draws on, most of which other records share. A card is a GPU.", "programs": ["dft", "dft", "PET-MAD-S 1.6.0", "simple-dftd3 1.7"], "r²SCAN+rVV10": {"core_hours": 593.09}, "rev-vdW-DF2": {"core_hours": 28.01}, "optB88-vdW": {"core_hours": 20.34}, "HSE06-D3(BJ)": {"core_hours": 4.57}, "ωB97M-V": {"core_hours": 17.46, "card_hours": 0.01}, "searches, and other runs": {"core_hours": 81.61, "card_hours": 0.04}}}